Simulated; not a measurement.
{"series": "recombinative desorption, as the site's atoms change (reaction: F* + H* → HF(g); crystal: Si; face: (110); cover of the other sites: H; site: two bonded surface atoms)", "what_changes": "the site's atoms", "about": "These values are gathered from the members' own records, and the series may have further members that aren't given here. A pair of members is compared in the methods that have both. The methods disagree on it if two put it in opposite orders, each by more than any stated margin, and it's otherwise too close to tell if one is within that margin. Signs are counted likewise. A percentage is null where the mean size is within the margin. Agreement between methods doesn't show that they're right.", "quantities": [{"quantity": "the barrier from the lowest earlier minimum on the surface to the saddle, in eV", "methods_and_checks": ["Plane-wave PAW DFT on slabs in the DFT code, with no zero-point terms. A learned potential proposed the structures, r²SCAN+rVV10 converged them, and any other method is a single point on those. This sort of step missed our check against measurements. Against 6 measured barriers to the desorption of H₂ from Si, Ge and diamond, and of HCl and HBr from Ge, with zero-point terms added and the lowest of our mechanisms for each, r²SCAN+rVV10 was off by 0.33 eV on average (15% of their mean size), and too high in 4. On the same structures the error was 0.34 eV (15%) in HSE06-D3(BJ), 0.43 eV (19%) in rev-vdW-DF2, 0.49 eV (21%) in RPBE. Of 8 differences over 0.3 eV between those cases, r²SCAN+rVV10 had the right sign in 8, and was off by 0.63 eV (39%) on average. Most of the references rest on desorption peaks with an assumed prefactor, and are uncertain by about 15%. The largest misses, on diamond, are each for one mechanism. RPBE has no dispersion term, so can put a state that dispersion binds, as it does a large adsorbed molecule, far too high. The methods' agreement is therefore also counted without it. A value “on a cluster” is a hybrid's on the slab, corrected to the named method on a cluster that is cut from it, and so isn't independent of that hybrid's."], "members": [{"member": "at two bonded surface atoms (Ge–F and Ge–H)", "r²SCAN+rVV10": 2.13, "CCSD(T) on a cluster": 2.34, "HSE06-D3(BJ)": 2.18, "rev-vdW-DF2": 1.92, "RPBE": 1.98, "ωB97M-V on a cluster": 2.3}, {"member": "at two bonded surface atoms (Si–F and Si–H)", "r²SCAN+rVV10": 3.09, "CCSD(T) on a cluster": 3.24, "HSE06-D3(BJ)": 3.01, "rev-vdW-DF2": 2.89, "RPBE": 2.9, "ωB97M-V on a cluster": 3.15}], "agreement": {"margin": 0.03, "all methods but CCSD(T) on a cluster and RPBE and ωB97M-V on a cluster": {"on_each_member's_sign": {"agree": 2, "disagree": 0}, "on_each_pair's_order": {"agree": 1, "disagree": 0}}, "all methods": {"on_each_member's_sign": {"agree": 2, "disagree": 0}, "on_each_pair's_order": {"agree": 1, "disagree": 0}}, "HSE06-D3(BJ) against r²SCAN+rVV10": {"on_each_member's_sign": {"agree": 2, "disagree": 0}, "on_each_pair's_order": {"agree": 1, "disagree": 0}, "mean_difference": -0.015, "mean_absolute_difference_as_percent_of_the_mean_size": 2.5, "mean_absolute_difference_in_changes_between_members_as_percent_of_their_mean_size": 13.5}, "rev-vdW-DF2 against r²SCAN+rVV10": {"on_each_member's_sign": {"agree": 2, "disagree": 0}, "on_each_pair's_order": {"agree": 1, "disagree": 0}, "mean_difference": -0.205, "mean_absolute_difference_as_percent_of_the_mean_size": 7.9, "mean_absolute_difference_in_changes_between_members_as_percent_of_their_mean_size": 1.0}, "CCSD(T) on a cluster against r²SCAN+rVV10": {"on_each_member's_sign": {"agree": 2, "disagree": 0}, "on_each_pair's_order": {"agree": 1, "disagree": 0}, "mean_difference": 0.18, "mean_absolute_difference_as_percent_of_the_mean_size": 6.9, "mean_absolute_difference_in_changes_between_members_as_percent_of_their_mean_size": 6.2}, "RPBE against r²SCAN+rVV10": {"on_each_member's_sign": {"agree": 2, "disagree": 0}, "on_each_pair's_order": {"agree": 1, "disagree": 0}, "mean_difference": -0.17, "mean_absolute_difference_as_percent_of_the_mean_size": 6.5, "mean_absolute_difference_in_changes_between_members_as_percent_of_their_mean_size": 4.2}, "ωB97M-V on a cluster against r²SCAN+rVV10": {"on_each_member's_sign": {"agree": 2, "disagree": 0}, "on_each_pair's_order": {"agree": 1, "disagree": 0}, "mean_difference": 0.115, "mean_absolute_difference_as_percent_of_the_mean_size": 4.4, "mean_absolute_difference_in_changes_between_members_as_percent_of_their_mean_size": 11.5}}}, {"quantity": "the largest rise on the whole way from the reactants to the products, any desorption included, in eV", "methods_and_checks": ["Plane-wave PAW DFT on slabs in the DFT code, with no zero-point terms. A learned potential proposed the structures, r²SCAN+rVV10 converged them, and any other method is a single point on those. This sort of step missed our check against measurements. Against 6 measured barriers to the desorption of H₂ from Si, Ge and diamond, and of HCl and HBr from Ge, with zero-point terms added and the lowest of our mechanisms for each, r²SCAN+rVV10 was off by 0.33 eV on average (15% of their mean size), and too high in 4. On the same structures the error was 0.34 eV (15%) in HSE06-D3(BJ), 0.43 eV (19%) in rev-vdW-DF2, 0.49 eV (21%) in RPBE. Of 8 differences over 0.3 eV between those cases, r²SCAN+rVV10 had the right sign in 8, and was off by 0.63 eV (39%) on average. Most of the references rest on desorption peaks with an assumed prefactor, and are uncertain by about 15%. The largest misses, on diamond, are each for one mechanism. RPBE has no dispersion term, so can put a state that dispersion binds, as it does a large adsorbed molecule, far too high. The methods' agreement is therefore also counted without it. A value “on a cluster” is a hybrid's on the slab, corrected to the named method on a cluster that is cut from it, and so isn't independent of that hybrid's."], "members": [{"member": "at two bonded surface atoms (Ge–F and Ge–H)", "r²SCAN+rVV10": 2.13, "CCSD(T) on a cluster": 2.34, "HSE06-D3(BJ)": 2.18, "rev-vdW-DF2": 1.92, "RPBE": 1.98, "ωB97M-V on a cluster": 2.3}, {"member": "at two bonded surface atoms (Si–F and Si–H)", "r²SCAN+rVV10": 3.31, "CCSD(T) on a cluster": 3.24, "HSE06-D3(BJ)": 3.08, "rev-vdW-DF2": 3.01, "RPBE": 2.9, "ωB97M-V on a cluster": 3.26}], "agreement": {"margin": 0.03, "all methods but CCSD(T) on a cluster and RPBE and ωB97M-V on a cluster": {"on_each_member's_sign": {"agree": 2, "disagree": 0}, "on_each_pair's_order": {"agree": 1, "disagree": 0}}, "all methods": {"on_each_member's_sign": {"agree": 2, "disagree": 0}, "on_each_pair's_order": {"agree": 1, "disagree": 0}}, "HSE06-D3(BJ) against r²SCAN+rVV10": {"on_each_member's_sign": {"agree": 2, "disagree": 0}, "on_each_pair's_order": {"agree": 1, "disagree": 0}, "mean_difference": -0.09, "mean_absolute_difference_as_percent_of_the_mean_size": 5.1, "mean_absolute_difference_in_changes_between_members_as_percent_of_their_mean_size": 23.7}, "rev-vdW-DF2 against r²SCAN+rVV10": {"on_each_member's_sign": {"agree": 2, "disagree": 0}, "on_each_pair's_order": {"agree": 1, "disagree": 0}, "mean_difference": -0.255, "mean_absolute_difference_as_percent_of_the_mean_size": 9.4, "mean_absolute_difference_in_changes_between_members_as_percent_of_their_mean_size": 7.6}, "CCSD(T) on a cluster against r²SCAN+rVV10": {"on_each_member's_sign": {"agree": 2, "disagree": 0}, "on_each_pair's_order": {"agree": 1, "disagree": 0}, "mean_difference": 0.07, "mean_absolute_difference_as_percent_of_the_mean_size": 5.1, "mean_absolute_difference_in_changes_between_members_as_percent_of_their_mean_size": 23.7}, "RPBE against r²SCAN+rVV10": {"on_each_member's_sign": {"agree": 2, "disagree": 0}, "on_each_pair's_order": {"agree": 1, "disagree": 0}, "mean_difference": -0.28, "mean_absolute_difference_as_percent_of_the_mean_size": 10.3, "mean_absolute_difference_in_changes_between_members_as_percent_of_their_mean_size": 22.0}, "ωB97M-V on a cluster against r²SCAN+rVV10": {"on_each_member's_sign": {"agree": 2, "disagree": 0}, "on_each_pair's_order": {"agree": 1, "disagree": 0}, "mean_difference": 0.06, "mean_absolute_difference_as_percent_of_the_mean_size": 4.0, "mean_absolute_difference_in_changes_between_members_as_percent_of_their_mean_size": 18.6}}}, {"quantity": "the reaction energy, in eV", "methods_and_checks": ["Plane-wave PAW DFT on slabs in the DFT code, with no zero-point terms. A learned potential proposed the structures, r²SCAN+rVV10 converged them, and any other method is a single point on those. This sort of step missed our check against measurements. Against 6 measured barriers to the desorption of H₂ from Si, Ge and diamond, and of HCl and HBr from Ge, with zero-point terms added and the lowest of our mechanisms for each, r²SCAN+rVV10 was off by 0.33 eV on average (15% of their mean size), and too high in 4. On the same structures the error was 0.34 eV (15%) in HSE06-D3(BJ), 0.43 eV (19%) in rev-vdW-DF2, 0.49 eV (21%) in RPBE. Of 8 differences over 0.3 eV between those cases, r²SCAN+rVV10 had the right sign in 8, and was off by 0.63 eV (39%) on average. Most of the references rest on desorption peaks with an assumed prefactor, and are uncertain by about 15%. The largest misses, on diamond, are each for one mechanism. RPBE has no dispersion term, so can put a state that dispersion binds, as it does a large adsorbed molecule, far too high. The methods' agreement is therefore also counted without it. A value “on a cluster” is a hybrid's on the slab, corrected to the named method on a cluster that is cut from it, and so isn't independent of that hybrid's."], "members": [{"member": "at two bonded surface atoms (Ge–F and Ge–H)", "r²SCAN+rVV10": 1.92, "CCSD(T) on a cluster": 1.8, "HSE06-D3(BJ)": 1.73, "rev-vdW-DF2": 1.56, "RPBE": 1.3, "ωB97M-V on a cluster": 1.89}, {"member": "at two bonded surface atoms (Si–F and Si–H)", "r²SCAN+rVV10": 3.31, "CCSD(T) on a cluster": 3.19, "HSE06-D3(BJ)": 3.08, "rev-vdW-DF2": 3.01, "RPBE": 2.72, "ωB97M-V on a cluster": 3.26}], "agreement": {"margin": 0.03, "all methods but CCSD(T) on a cluster and RPBE and ωB97M-V on a cluster": {"on_each_member's_sign": {"agree": 2, "disagree": 0}, "on_each_pair's_order": {"agree": 1, "disagree": 0}}, "all methods": {"on_each_member's_sign": {"agree": 2, "disagree": 0}, "on_each_pair's_order": {"agree": 1, "disagree": 0}}, "HSE06-D3(BJ) against r²SCAN+rVV10": {"on_each_member's_sign": {"agree": 2, "disagree": 0}, "on_each_pair's_order": {"agree": 1, "disagree": 0}, "mean_difference": -0.21, "mean_absolute_difference_as_percent_of_the_mean_size": 8.0, "mean_absolute_difference_in_changes_between_members_as_percent_of_their_mean_size": 2.9}, "rev-vdW-DF2 against r²SCAN+rVV10": {"on_each_member's_sign": {"agree": 2, "disagree": 0}, "on_each_pair's_order": {"agree": 1, "disagree": 0}, "mean_difference": -0.33, "mean_absolute_difference_as_percent_of_the_mean_size": 12.6, "mean_absolute_difference_in_changes_between_members_as_percent_of_their_mean_size": 4.3}, "CCSD(T) on a cluster against r²SCAN+rVV10": {"on_each_member's_sign": {"agree": 2, "disagree": 0}, "on_each_pair's_order": {"agree": 1, "disagree": 0}, "mean_difference": -0.12, "mean_absolute_difference_as_percent_of_the_mean_size": 4.6, "mean_absolute_difference_in_changes_between_members_as_percent_of_their_mean_size": 0.0}, "RPBE against r²SCAN+rVV10": {"on_each_member's_sign": {"agree": 2, "disagree": 0}, "on_each_pair's_order": {"agree": 1, "disagree": 0}, "mean_difference": -0.605, "mean_absolute_difference_as_percent_of_the_mean_size": 23.1, "mean_absolute_difference_in_changes_between_members_as_percent_of_their_mean_size": 2.2}, "ωB97M-V on a cluster against r²SCAN+rVV10": {"on_each_member's_sign": {"agree": 2, "disagree": 0}, "on_each_pair's_order": {"agree": 1, "disagree": 0}, "mean_difference": -0.04, "mean_absolute_difference_as_percent_of_the_mean_size": 1.5, "mean_absolute_difference_in_changes_between_members_as_percent_of_their_mean_size": 1.4}}}]}